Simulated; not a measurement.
{"formula": "Pt2MnAl", "space_group": "P4/mmm", "property": "magnetocrystalline anisotropy and orbital moments", "method": {"name": "r²SCAN with spin–orbit coupling, in the projected form, by second variation, summed by tetrahedra", "program": "dft", "known_error": "On 20 ferromagnetic metals in our tests, given their measured structures and orders, it had the measured easy direction for 16 and the anisotropy constant within a factor of two for 10, but another order can reverse its sign. r²SCAN has no unique form for spins that can tilt. On 60 random magnets with small cells, in the DFT code but with smearing, older PAW data and coarser k-meshes, the spin–orbit part in its multicollinear form, which we trust less, differed from the projected form's by a median of 21%, and had the other sign for 6. In the projected form, second variation came within 10% of self-consistent runs for 56 of the 58 of those that had both."}, "notes": ["In the calculated order, spins are opposed in all of the Mn–Mn pairs at 2.85 Å and in none at 4.02 Å. The real crystal's pattern can be another.", "With so heavy an element, second variation can be a third off a self-consistent result.", "The anisotropy is for 0 K, and includes the dipolar energy. We haven't tested the orbital moments against measurements.", "The remaining notes are on the crystal's structure and ground state.", "r²SCAN can give a metal moments that are too large, or that the real one lacks, and can choose the wrong order."], "values": {"anisotropy_constant_MJ_per_m3": -2.32, "anisotropy_energy_meV_per_magnetic_atom": -0.84, "easy_plane_at_right_angles_to": "c", "direction_is_clear_of_the_k_point_error": true, "orbital_moments_μB": {"spins along c": {"Mn": 0.024}, "spins along a": {"Mn": 0.021}}}, "structure": {"cell": {"a": 2.845, "c": 7.172}, "sites": [["Pt", "2g", 0, 0, 0.2649], ["Mn", "1c", 0.5, 0.5, 0], ["Al", "1d", 0.5, 0.5, 0.5]], "relaxed_in": "r²SCAN", "starting_structure": "a calculated one from the Alexandria database"}, "ground_state": {"method": "r²SCAN", "program": "dft", "energy_above_hull_meV_per_atom": 4, "magnetic_order": "antiferromagnetic"}, "notes_on_the_results": {"notes": ["Spin–orbit coupling is added to the collinear state by second variation. In r²SCAN the spin moments within atomic spheres are Mn ±4.11 μB.", "The spins lie in the plane at right angles to c. Along c they cost 0.84 meV per magnetic atom more, so K = −2.32 MJ/m³, to within about 0.08 from the k-points and how they are summed.", "In meV per magnetic atom, the energy along a less that along c is made of −0.91 from spin–orbit coupling in second variation with smearing, −0.01 from removing the smearing and +0.08 from the dipolar fields between the atoms (without a sample's shape). Half the change in each element's spin–orbit energy is Pt −0.64, Mn −0.18, Al +0.00. That splits what two elements cause together equally between them, and would add up to the first part if second order were exact.", "Orbital moments are means over a site's atoms, projected on orthogonalised (Löwdin) atomic orbitals, in second variation, and positive where parallel to the atom's spin.", "The dipolar part is summed over the spin density of the run without spin–orbit coupling. It leaves out each atom's field on itself, taking an atom to be all the points that lie nearest to it.", "In its projected form, r²SCAN sees the spin density only along the direction that is being tested, so a tilt of the spins away from that direction has no exchange field.", "The finest k-mesh has 13,122 points. The directions' energies are summed on it by tetrahedra, which have no smearing but converge more slowly with the k-mesh. The density, the spin and orbital moments and the elements' shares have a Gaussian smearing of 0.1 eV. The PAW data and the cutoff, of 627 eV, are the defaults of the DFT code."]}, "run_times": {"this_property": ["r²SCAN single point (8 atoms, 486 k-points, spin-polarised): 20 s on 4 vCPUs (Intel Xeon).", "NumPy and SciPy, dipolar sum over the spin density: 4 s on 4 vCPUs (Intel Xeon).", "r²SCAN single point with force-theorem magnetic anisotropy, continued from the converged state, 2 runs (8 atoms, 486 k-points, spin-polarised): 2.6 min (3,888-point k-mesh for the non-self-consistent bands) and 5.6 min (13,122-point k-mesh for the non-self-consistent bands) on 4 vCPUs (Intel Xeon).", "Together these used 34 vCPU-minutes."]}}